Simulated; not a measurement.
{"formula": "FeNiPd4", "space_group": "C2/m", "property": "relaxed structure and formation energy", "method": {"name": "r²SCAN", "program": "dft", "known_error": "On magnetic metals in our tests, it missed measured formation enthalpies by 0.08 eV per atom and volumes by 2% on average. Its competing phases and elements may have used any of our builds. Put on one zero, their energies agreed within 0.13 meV per atom in nine of ten, but about one magnetic run in fifty ended in another state."}, "notes": ["A learned potential took the relaxation's first steps, and DFT finished it. No distortion of lower symmetry was looked for, except any that an order of spins or orbitals brings, so the crystal may be unstable against one.", "The hull is built from a list of measured and predicted phases of these elements, in the same method. Most of those were relaxed by a learned potential and then loosely by DFT, which in a few left the potential's cell as it was.", "In our tests the cohesive energies of 22 transition metals missed by 0.4 eV per atom on average, and a compound carries its elements' errors in proportion.", "The states at the Fermi level are averaged over about 0.1 eV.", "A label such as Pd1 counts that element's sites, in the structure's order.", "The formation energy is relative to ferromagnetic bcc Fe, ferromagnetic fcc Ni and fcc Pd (ferromagnetic in r²SCAN, unlike the real metal; the moments lower that metal by about 10 meV per Pd atom).", "r²SCAN puts the magnetic metals Cr, Fe and Co too low in energy beside many of their compounds, so one that has been made can seem unstable, most of all where that element is among its competing phases. In our tests, the formation energies of CoSb, Co₂P, Zr₂Co, HfCo₂, FeGe, FeSi and Cr₃Si lay about 0.1 to 0.2 eV per atom above measured ones, but those of Pt's alloys with Cr or Fe (CrPt₃, FePt, FePt₃ and Fe₃Pt) lay about as far below.", "r²SCAN can give a metal moments that are too large, or that the real one lacks, and can choose the wrong order."], "caution": "Some of these results are doubtful; see the notes after them.", "structure": {"cell": {"a": 13.727, "b": 2.728, "c": 4.759, "beta": 109.88}, "sites": [["Fe", "2a", 0, 0, 0], ["Ni", "2d", 0, 0.5, 0.5], ["Pd", "4i", 0.1591, 0, 0.8276], ["Pd", "4i", 0.3411, 0, 0.6712]], "relaxed_in": "r²SCAN", "before_relaxation": {"source": "a calculated one from the Alexandria database", "space_group": "C2/m", "cell": {"a": 13.951, "b": 2.739, "c": 4.79, "beta": 109.81}, "sites": [["Fe", "2a", 0, 0, 0], ["Ni", "2d", 0, 0.5, 0.5], ["Pd", "4i", 0.1597, 0, 0.8261], ["Pd", "4i", 0.3408, 0, 0.6742]]}}, "values": {"formation_energy_eV_per_atom": -0.077, "energy_above_hull_meV_per_atom": 60, "cohesive_energy_eV_per_atom": 4.36, "band_gap_eV": 0.0, "states_at_fermi_level_per_eV_per_atom": 0.77, "unenhanced_sommerfeld_coefficient_mJ_per_K2_per_mol_of_atoms": 1.81, "density_g_per_cm3": 10.71, "volume_Å3_per_atom": 13.97, "magnetic_order": "ferromagnetic", "kind_of_order_is_decided_in_this_method": false, "net_moment_μB_per_formula_unit": 5.44, "dimensions_of_bonding": 3, "is_polar": false, "nearest_neighbours_Å": {"Ni–Pd": 2.57, "Fe–Pd": 2.58}, "neighbours": {"Fe": "6 Pd (2 at 2.58 and 4 at 2.60 Å), 2 Fe at 2.73 Å and 4 Ni at 2.74 Å [cuboctahedron]", "Ni": "6 Pd (2 at 2.57 and 4 at 2.60 Å), 2 Ni at 2.73 Å and 4 Fe at 2.74 Å [cuboctahedron]", "Pd1": "1 Fe at 2.58 Å, 2 Ni at 2.60 Å and 9 Pd at 2.73 to 2.84 Å [cuboctahedron]", "Pd2": "1 Ni at 2.57 Å, 2 Fe at 2.60 Å and 9 Pd at 2.73 to 2.84 Å [cuboctahedron]"}, "lowest_mixture_of_other_formulas": [{"formula": "Fe2NiPd6", "space_group": "Fmmm", "share_of_atoms": 0.5, "formation_energy_eV_per_atom": -0.155, "structure_is_from": "Alexandria"}, {"formula": "FeNi2Pd6", "space_group": "Fmmm", "share_of_atoms": 0.5, "formation_energy_eV_per_atom": -0.102, "structure_is_from": "OQMD"}], "energy_above_that_mixture_meV_per_atom": 51}, "notes_on_the_results": {"notes": ["The crystal lies 60 meV per atom above another structure of this formula, one built by analogy with a form of NiPd₄Al, in space group Cmmm. That structure has a formation energy of −0.137 eV per atom and 13.9 Å³ per atom, and is listed with 6 atoms in its primitive cell. On its own mesh of k-points, that structure's gap is zero in r²SCAN.", "The magnetic order is undecided, since the lowest states are too close to rank with confidence."]}, "run_times": {"relaxation_and_ground_state": ["The learned potential PET-OMat, first guess at the structure, which DFT may not use (6 atoms): 9 s on 4 vCPUs (Intel Xeon).", "r²SCAN single point, 6 runs (6 atoms): from 19 s (135 k-points, spin-polarised) to 2.8 min (512 k-points, spin-polarised, light settings) on 4 vCPUs (Intel Xeon), summing to 4.9 min.", "r²SCAN single point, 13 runs (spin-polarised): from 9 s (12 atoms, 256 k-points, light settings) to 2.2 min (12 atoms, 320 k-points, light settings) on 16 vCPUs, summing to 11 min.", "r²SCAN relaxation, 4 runs (spin-polarised): from 16 s (6 atoms, 480 k-points, 5 steps) to 57 s (12 atoms, 224 k-points, 5 steps) on 16 vCPUs, summing to 2.3 min.", "r²SCAN single point with band energies, 2 runs (6 atoms, 1,080 k-points, bands at 357 k-points, spin-polarised): 18 to 25 s each on 16 vCPUs (AMD EPYC).", "Together these used 4.0 vCPU-hours."]}}